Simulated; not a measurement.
{"formula": "CaIrPtGe2", "space_group": "I-4m2", "property": "Mössbauer parameters", "of": {"nucleus": "193Ir"}, "method": {"name": "r²SCAN", "program": "dft", "known_error": "These runs use's own PAW data, which differ from the ground state's."}, "notes": ["Spin–orbit coupling is left out, which can move the gradients at and beside Ir and Pt. In our tests it moved some heavy elements' by next to nothing, and Bi's in Bi₂Se₃ by over half."], "caution": "The crystal's structure or ground state is in some doubt; see the notes after the results.", "values": {"sites": {"Ir": {"isomer_shift_mm_per_s": -0.9, "quadrupole_splitting_mm_per_s": -1.36, "Vzz_1e21_V_per_m2": -8.8, "asymmetry": 0, "Vzz_axis": "along c"}}}, "structure": {"cell": {"a": 4.116, "c": 10.673}, "sites": [["Ca", "2a", 0, 0, 0], ["Ir", "2c", 0, 0.5, 0.25], ["Pt", "2d", 0, 0.5, 0.75], ["Ge", "4e", 0, 0, 0.3806]], "relaxed_in": "r²SCAN", "starting_structure": "a calculated one from the Alexandria database"}, "ground_state": {"method": "r²SCAN", "program": "dft", "energy_above_hull_meV_per_atom": 65, "magnetic_order": "none"}, "notes_on_the_results": {"notes": ["The parameters are for atoms at rest. Velocities are for the γ ray of 73 keV. The splitting has the sign of eQVzz, for the ground level's tabulated quadrupole moment Q of +751 mb (Stone, IAEA, INDC(NDS)-0833, 2021).", "By Löwdin's projections in the DFT code, Ir's d orbitals hold 8.12 electrons, and dxy + dx²−y² − (dxz + dyz)/2 − dz² is −0.13, with z along the axis of Vzz. These counts move charge from anions to cations, so they compare only between sites with like neighbours, and to about 0.03 electron. A positive imbalance makes Vzz more positive, but uneven p orbitals, which aren't counted, often outweigh it.", "The isomer shift is against Ir metal, from the density at the nucleus by a straight line that is fitted to the measured shifts of 7 sites. So few sites make the known error itself unsure, and five of them are complex ions, which we calculated in salts of our own choice.", "The remaining notes are on the crystal's structure and ground state.", "The crystal lies 65 meV per atom above another structure of this formula, one built by analogy with a form of CeIrPtGe₂, in space group P4/nmm."]}, "run_times": {"this_property": ["r²SCAN single point with electric field gradients (5 atoms, 4,608 k-points): 1.8 min on 4 vCPUs (Intel Xeon).", "r²SCAN single point with electric field gradients on a coarser k-mesh as a check (5 atoms, 2,048 k-points): 33 s on 4 vCPUs (Intel Xeon).", "r²SCAN single point (5 atoms, 972 k-points): 16 s on 4 vCPUs (Intel Xeon).", "Together these used 10 vCPU-minutes."]}}